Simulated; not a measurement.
{"step": "Si2H6* + I* → SiH3SiH2* + HI*", "face": "ScSi(010)", "about": "Part of a network of reactions for the thermal atomic layer deposition of ScSi on itself. The slab was cut from the crystal at rev-vdW-DF2's lattice (a = 3.975, b = 9.870, c = 3.658 Å), and is 7.6 Å thick, with its lowest 50% of atoms held and Sc and Si outermost. In rev-vdW-DF2 it had the lowest surface energy of 26 endings of 9 low-index faces that aren't polar, each in its smallest cell, at chemical potentials midway between those of the film's equilibria with its two neighbouring solids. In rev-vdW-DF2's tests of this slab with Cl, CO and an adatom, a finer k-mesh than the energies' moved an energy of adsorption by up to 0.01 eV (0.6%), a wider cell (where the site was the same) by 0.007 eV (0.3%), and more held layers by 0.02 eV (1.1%), where the percentages are of those energies' mean size. Its low work function can bring the program's warning of density in the vacuum, but 7.5 Å more vacuum moved the energies of HN(CH₃)₂, CH₃ and Br by at most 0.001 eV (0.1% of their binding).", "method": "Plane-wave PAW DFT in our DFT code. rev-vdW-DF2 made the structures and vibrations, from starts that learned potentials proposed, and r²SCAN+rVV10, optB88-vdW and RPBE are single points on those structures. optB88-vdW is close kin to rev-vdW-DF2, so their agreement shows little, and RPBE has no dispersion, so it binds large fragments too weakly. A star marks what is adsorbed. Each fragment is alone in its cell on a clean face, where a film that grows is crowded and rough. Energies are electronic, with no zero-point energy unless they say so. The slab is Sc32Si32, with its lowest 32 atoms held, in a cell of 1.16 nm² by 25 Å, with a dipole correction. Its k-mesh is 2×2 shifted for structures and 3×3 for energies, which are extrapolated from a Gaussian smearing of 0.2 eV. Each energy had a search for lower electronic states. rev-vdW-DF2's also tested for a magnet, and the other methods have spin only where it found one. Reactants and products are each at their lowest found, and apart, from runs that aren't among those timed here. For a metal complex that any cycle doses, a whole silane, H2, O2, O3 and N2O, that is only among the forms in which it lands from the gas.", "search": "The learned potential PET-MAD began 36 scans and 80 guesses with the bonds half made, and refined the lowest.", "known_errors": ["Against 9 binding energies of H, O and small molecules on Ru, Rh and Ir, derived from measurements, the mean absolute error was 0.33 eV (29% of the mean size) in rev-vdW-DF2, 0.49 (43%) in r²SCAN+rVV10, 0.33 (29%) in optB88-vdW and 0.29 (25%) in RPBE. In rev-vdW-DF2, all of them were too strong. RPBE's error is mostly that of NH₃ and two alkanes, which it binds too weakly or not at all. In rev-vdW-DF2, 7 differences between them of over 0.2 eV (0.61 on average) were 25% off, and 100% had the right sign. So rev-vdW-DF2 missed our pass mark (0.2 eV and 25%, with differences under 50% off and 85% right in sign). Trends between faces are barely tested. No measured case had a halogen, a precursor or a large ligand, or was on Mo or a compound.", "A random 162 steps were searched again on PET-MAD alone, about three times as hard and from another seed. In rev-vdW-DF2 its top was over 0.1 eV lower (about 14% of a typical barrier) in 24, and that much higher in 11. Only 10 of the lower ones were converged saddles that lead to the products, and those were at most 0.5 eV lower.", "As a test of the program alone, VASP made r²SCAN+rVV10 single points on the same structures for 1099 steps of smaller fragments without spin. Its barriers differed from our DFT code's by a mean 0.004 eV (0.6% of their mean size), and by at most 0.03."], "outcome": "Its barrier is unknown, which doesn't show that the step is slow. The search with the potential found no path from these reactants to these products.", "reaction_energy_eV": {"rev-vdW-DF2": 2.06, "r²SCAN+rVV10": 2.28, "optB88-vdW": 2.12, "RPBE": 2.09, "range": "0.22 eV, 10% of their mean size (0.22 eV without RPBE)", "signs": "agree"}, "run_times": ["a search for a fragment's poses with the learned potential PET-MAD (72 atoms): 265 s on 16 vCPUs (AMD EPYC).", "a search for a step's saddles with the learned potential PET-MAD (73 atoms): 1,032 s on 16 vCPUs (AMD EPYC)."]}